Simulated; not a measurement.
{"formula": "Ta2Ru3Sn", "space_group": "Pmmm", "property": "electric field gradients and quadrupole couplings", "method": {"name": "r²SCAN", "program": "dft", "known_error": "In our tests on 74 crystals, 83 quadrupole couplings of various elements lay typically 10% from the measured ones, and within 25% four times in five, though small ones can be far off."}, "notes": ["The gradients are for atoms at rest. Vzz is the tensor's principal value of largest size. A coupling is the size of eQVzz/h, for the isotope's tabulated quadrupole moment Q (Stone, IAEA, INDC(NDS)-0833, 2021). A site's number counts its element's sites in the structure's order.", "Spin–orbit coupling is left out, which can move the gradients at and beside Ta and Sn. In our tests it moved some heavy elements' by next to nothing, and Bi's in Bi₂Se₃ by over half."], "caution": "Some of these results are doubtful; see the notes after them.", "values": {"sites": {"Ta": {"Vzz_1e21_V_per_m2": 5.18, "asymmetry": 0.17, "isotope": "181Ta", "quadrupole_coupling_size_MHz": 397, "highest_NQR_line_MHz": 84.8}, "Ru1": {"Vzz_1e21_V_per_m2": 2.6, "asymmetry": 0.31, "Vzz_axis": "along b", "isotope": "101Ru", "quadrupole_coupling_size_MHz": 28.9, "highest_NQR_line_MHz": 8.52}, "Ru2": {"Vzz_1e21_V_per_m2": 3.91, "asymmetry": 0.19, "Vzz_axis": "along b", "isotope": "101Ru", "quadrupole_coupling_size_MHz": 43.5, "highest_NQR_line_MHz": 12.9}, "Sn": {"Vzz_1e21_V_per_m2": -7.77, "asymmetry": 0.82}}}, "structure": {"cell": {"a": 3.05, "b": 3.422, "c": 9.184}, "sites": [["Ta", "2q", 0, 0, 0.1671], ["Ru", "1f", 0.5, 0.5, 0], ["Ru", "2t", 0.5, 0.5, 0.3272], ["Sn", "1c", 0, 0, 0.5]], "relaxed_in": "r²SCAN", "starting_structure": "a calculated one from the Alexandria database"}, "ground_state": {"method": "r²SCAN", "program": "dft", "energy_above_hull_meV_per_atom": 95, "magnetic_order": "none"}, "notes_on_the_results": {"notes": ["By Löwdin's projections, Ru1's d orbitals hold 7.32 electrons, and dxy + dx²−y² − (dxz + dyz)/2 − dz² is −0.09, with z along the axis of Vzz; Ru2's d orbitals hold 7.50 electrons, and dxy + dx²−y² − (dxz + dyz)/2 − dz² is −0.06, with z along the axis of Vzz. These counts move charge from anions to cations, so they compare only between sites with like neighbours, and to about 0.03 electron. A positive imbalance makes Vzz more positive, but uneven p orbitals, which aren't counted, often outweigh it.", "At Ta and Sn, a coarser mesh of k-points may change the gradient by up to a quarter, or by 0.04 × 10²¹ V/m² where it is small.", "Where the asymmetry is near 1, Vzz's sign and axis say little.", "The remaining notes are on the crystal's structure and ground state.", "The crystal's relaxation began in space group P4/mmm with 6 atoms in the primitive cell, and didn't keep that symmetry."]}, "run_times": {"this_property": ["r²SCAN single point with electric field gradients, 2 runs (6 atoms): 33 s (1,950 k-points) and 64 s (4,080 k-points) on 4 vCPUs (Intel Xeon).", "r²SCAN single point (6 atoms, 968 k-points): 37 s on 4 vCPUs (Intel Xeon).", "Together these used 8.9 vCPU-minutes."]}}